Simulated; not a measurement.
{"material": "amorphous SiO₂/largely crystalline HfO₂ with an oxide layer of 50% Bi and 50% Sc, at 3.6×10¹⁴ cations/cm²", "family": "thinner and thicker dipole layers between amorphous silica and largely crystalline hafnia", "design": {"dopant": "Sc", "codopant": "Bi", "share": 50, "cations": 4}, "added_cations_1e14_per_cm2": {"Bi": 1.81, "Sc": 1.81}, "method": "Learned potentials made this structure. NEP89 quenched the two films, and PET-MAD relaxed them, and then, with every mass set to 25 u, melted the middle of the stack at 5000 K, held it at 3200 K for 4.5 ps, cooled it to 1400 K in 9 ps and then to 100 K, and relaxed it. r²SCAN at 500 eV (PAW, Γ point, dipole correction) then relaxed it for up to 12 steps, towards 0.12 eV/Å. Atoms tagged 0 stayed where the potentials put them, and those tagged 2 moved as one body. The undoped stacks' and crystalline oxides' values were calculated beforehand in the DFT code, with the same PAW files. A threshold shift is the vacuum step of a blank, which is the same stack with a layer of HfO₂, less this stack's. The blank's layer has as many cations as this one. What HSE06 adds to the blank is taken from a blank with eight. No cell was tested for whether bonds still join the silica to the hafnia.", "check_against_measurements": "At this dose the method failed its check. With La, Al and Y, mean shifts from the blank were 0.165 V off, where predicting no shift gives 0.166, though the three came out in the measured order. From the stack with no layer, which wasn't the check's zero, they were 0.05 V off. The measured values were interpolated or scaled from other doses, and the other elements and quantities are unchecked at this one. No measured shift was compared for Bi. Measured with Sc alone, in other stacks: −0.05 V for a whole film of its oxide, with fixed charge taken out (Adachi et al., ECS Transactions 11(4), 157, 2007).", "limits": "There is no silicon channel, gate metal or fixed charge, and the layer was put at the interface by hand. The potentials have no explicit long-range electrostatics. PET-MAD's energies favour large dipoles more than r²SCAN's do, so it probably exaggerates differences between layers. The slab's free faces can set its gap. The melt's height is fixed by an assumed volume for each oxide, which the added thickness mostly repeats.", "note": "This is one small glass. Its step scatters from glass to glass by 0.6 to 1.2 V, depending on the layer, so only the mean of many is a prediction. A state's shares are as the DFT code divides it among the atoms, and another division would give other shares.", "zero_of_the_shifts": "The blank only adds HfO₂ to HfO₂, which should shift nothing, yet its vacuum step lies 0.21 ± 0.05 V from that of the stack with no layer, for an unknown cause. So the zero of these shifts is unsure by about that much, and those from the blank were mostly more negative than the measured ones.", "threshold_shift_of_all_cells_V": {"mean": -0.332, "standard_error": 0.062, "cells": 126, "mean_from_the_stack_with_no_layer": -0.119}, "r2SCAN": {"vacuum_step_hafnia_less_silica_eV": -1.965, "slab_gap_eV": 3.841, "highest_filled_state_shares": {"Si": 0.02, "O": 0.93, "Hf": 0.01, "Bi": 0.0, "Sc": 0.03}, "lowest_empty_state_shares": {"Si": 0.0, "O": 0.41, "Hf": 0.4, "Bi": 0.17, "Sc": 0.01}, "threshold_shift_V": 0.387, "largest_force_left_eV_per_angstrom": 0.09, "dopants": {"Bi": {"effective_coordination_number": 4.57, "oxygen_bond_angstrom": 2.234, "share_of_its_oxygens_on_Si": 0.4, "share_of_its_oxygens_on_Hf": 0.7}, "Sc": {"effective_coordination_number": 4.69, "oxygen_bond_angstrom": 2.07, "share_of_its_oxygens_on_Si": 0.67, "share_of_its_oxygens_on_Hf": 0.56}}, "Si_O_Si_bridges": 42, "oxygens_on_one_Si": 13, "O_O_bonds": 0}, "structure_from_the_learned_potentials": {"cell_angstrom": [10.5, 10.5, 28.0], "elements": "Si O O O O Si O Si O O O O O O O O Si O O O O Si Si O Si Si Si Si O O O O O O O O O Si O O O Si Si O O O Si O Si Si Si Si O O Si O O O O O O O Si Si O O Si Si O Si O O O O O O O Hf O O O O O O Hf Hf Hf Hf Hf Hf Hf O O Hf Hf Hf Hf Hf Hf Hf Hf Hf Hf O O O O O Hf O O O Hf O O Hf O O O O O O O O O O O O O Hf O O Hf O O O O O Hf O O O O O O Bi O Bi O Sc O Sc O O", "tags": "0000011001100101111111111000100010000001101111100111010010010100111111102211121211121211122221211111122122122111212211122212221222112222111221121111111111", "positions_angstrom": [[9.438, 1.567, 7.424], [3.667, 6.087, 7.583], [10.252, 8.343, 5.804], [7.912, 2.169, 7.577], [0.241, 3.894, 8.705], [0.376, 6.96, 11.651], [5.813, 8.308, 15.288], [0.986, 3.529, 7.332], [6.335, 0.138, 7.338], [6.826, 5.524, 11.61], [5.628, 10.23, 10.938], [3.45, 8.221, 9.107], [4.907, 9.695, 5.447], [1.67, 2.026, 10.969], [9.073, 8.654, 8.303], [1.399, 0.809, 13.409], [9.758, 7.646, 14.194], [6.766, 9.62, 13.308], [9.756, 6.758, 12.848], [4.127, 9.639, 13.083], [1.752, 7.543, 12.195], [6.342, 6.828, 10.801], [7.192, 9.417, 14.924], [0.505, 5.517, 10.901], [10.023, 4.84, 9.795], [6.342, 1.71, 7.694], [2.511, 9.424, 8.517], [1.383, 8.343, 6.007], [8.672, 4.584, 14.216], [2.467, 2.821, 7.454], [5.47, 8.047, 7.387], [5.261, 2.635, 6.878], [7.536, 1.516, 10.628], [9.355, 0.16, 6.643], [1.267, 4.969, 6.658], [10.402, 2.577, 6.568], [9.43, 6.233, 9.044], [3.481, 10.419, 5.858], [10.253, 1.352, 8.818], [1.692, 10.28, 9.67], [5.389, 6.47, 9.53], [2.72, 5.62, 6.337], [4.573, 2.599, 13.312], [9.127, 3.676, 10.554], [5.605, 1.78, 9.169], [5.515, 7.774, 11.844], [1.599, 2.25, 12.626], [7.583, 8.795, 6.058], [6.082, 9.27, 6.523], [5.946, 1.309, 10.681], [5.541, 9.331, 12.286], [9.044, 7.698, 9.576], [2.229, 6.995, 5.573], [9.96, 1.01, 11.207], [9.071, 9.065, 6.714], [2.196, 9.582, 5.288], [3.003, 2.942, 13.026], [1.453, 8.596, 7.613], [3.56, 4.339, 5.67], [7.584, 7.721, 10.249], [3.37, 10.364, 7.499], [10.202, 8.076, 10.641], [4.518, 7.212, 8.396], [3.714, 2.834, 6.357], [9.588, 2.28, 15.169], [8.464, 2.432, 12.804], [9.424, 3.218, 13.849], [8.818, 2.209, 11.25], [0.401, 3.258, 13.117], [0.684, 1.022, 10.114], [5.195, 2.076, 11.887], [3.457, 1.497, 5.427], [0.382, 9.869, 20.685], [3.886, 2.095, 20.894], [10.33, 6.521, 18.088], [8.557, 10.322, 15.124], [5.649, 8.72, 19.046], [7.385, 0.623, 22.274], [5.648, 3.491, 19.127], [7.38, 9.869, 20.687], [10.415, 6.911, 15.493], [5.272, 5.901, 18.054], [2.183, 3.369, 19.107], [5.632, 7.03, 22.705], [7.127, 4.641, 18.323], [3.884, 0.621, 22.273], [5.647, 1.892, 16.624], [7.475, 10.379, 18.621], [0.602, 4.836, 18.596], [2.133, 8.46, 21.17], [9.133, 3.213, 21.19], [9.131, 4.587, 22.659], [2.134, 1.773, 22.709], [9.132, 7.699, 17.052], [5.633, 8.46, 21.17], [0.404, 10.114, 18.6], [2.195, 2.127, 17.408], [4.274, 9.9, 15.164], [5.871, 7.692, 17.299], [3.918, 4.546, 18.586], [3.844, 10.006, 18.558], [7.382, 5.88, 22.284], [3.882, 5.88, 22.284], [7.473, 9.0, 17.146], [9.132, 7.029, 22.705], [5.631, 9.834, 22.637], [2.454, 8.99, 14.989], [2.131, 4.587, 22.658], [5.634, 3.212, 21.19], [6.806, 3.652, 16.691], [8.258, 7.91, 14.865], [2.071, 8.719, 18.926], [0.382, 5.879, 22.283], [0.504, 1.02, 16.88], [3.881, 4.62, 20.704], [0.384, 0.623, 22.273], [0.196, 9.098, 16.838], [6.151, 0.115, 15.673], [2.368, 5.743, 18.14], [0.382, 4.621, 20.703], [5.632, 4.588, 22.658], [7.383, 4.622, 20.704], [4.036, 8.631, 17.032], [0.383, 2.098, 20.894], [9.136, 9.832, 22.638], [2.132, 7.029, 22.703], [2.17, 0.766, 18.874], [3.883, 7.343, 20.888], [0.382, 7.343, 20.886], [9.133, 8.459, 21.17], [9.049, 3.791, 18.71], [9.333, 0.921, 18.829], [2.135, 3.212, 21.19], [9.134, 1.772, 22.712], [7.382, 7.343, 20.887], [7.385, 2.098, 20.895], [3.556, 0.636, 16.726], [7.562, 1.416, 17.28], [9.356, 2.303, 17.213], [5.636, 1.772, 22.712], [2.134, 9.834, 22.638], [3.912, 3.201, 17.065], [9.165, 8.821, 19.001], [3.878, 9.868, 20.685], [5.512, 0.727, 18.421], [6.792, 5.436, 13.733], [4.582, 1.569, 14.586], [1.849, 7.612, 16.743], [7.598, 6.409, 17.414], [10.385, 0.22, 14.966], [0.638, 3.532, 17.091], [1.988, 9.255, 13.091], [0.03, 9.025, 13.823], [5.424, 3.869, 13.81]]}, "structure_after_r2SCAN": {"cell_angstrom": [10.5, 10.5, 28.0], "elements": "Si O O O O Si O Si O O O O O O O O Si O O O O Si Si O Si Si Si Si O O O O O O O O O Si O O O Si Si O O O Si O Si Si Si Si O O Si O O O O O O O Si Si O O Si Si O Si O O O O O O O Hf O O O O O O Hf Hf Hf Hf Hf Hf Hf O O Hf Hf Hf Hf Hf Hf Hf Hf Hf Hf O O O O O Hf O O O Hf O O Hf O O O O O O O O O O O O O Hf O O Hf O O O O O Hf O O O O O O Bi O Bi O Sc O Sc O O", "tags": "0000011001100101111111111000100010000001101111100111010010010100111111102211121211121211122221211111122122122111212211122212221222112222111221121111111111", "positions_angstrom": [[9.438, 1.567, 7.424], [3.667, 6.087, 7.583], [10.252, 8.343, 5.804], [7.912, 2.169, 7.577], [0.241, 3.894, 8.705], [0.596, 7.078, 11.527], [6.125, 8.61, 15.184], [0.986, 3.529, 7.332], [6.335, 0.138, 7.338], [6.904, 5.565, 11.6], [5.824, 10.279, 10.847], [3.45, 8.221, 9.107], [4.907, 9.695, 5.447], [1.781, 2.152, 10.796], [9.073, 8.654, 8.303], [1.661, 1.0, 13.244], [10.04, 7.856, 14.065], [7.067, 9.788, 13.156], [10.041, 6.893, 12.78], [4.396, 9.795, 13.01], [1.974, 7.727, 12.009], [6.412, 6.873, 10.799], [7.509, 9.686, 14.78], [0.684, 5.621, 10.792], [10.111, 4.9, 9.793], [6.342, 1.71, 7.694], [2.511, 9.424, 8.517], [1.383, 8.343, 6.007], [8.906, 4.753, 14.079], [2.467, 2.821, 7.454], [5.47, 8.047, 7.387], [5.261, 2.635, 6.878], [7.689, 1.606, 10.585], [9.355, 0.16, 6.643], [1.267, 4.969, 6.658], [10.402, 2.577, 6.568], [9.43, 6.233, 9.044], [3.481, 10.419, 5.858], [10.253, 1.352, 8.818], [1.738, 10.308, 9.678], [5.422, 6.531, 9.554], [2.72, 5.62, 6.337], [4.731, 2.763, 13.202], [9.24, 3.779, 10.624], [5.666, 1.837, 9.173], [5.672, 7.848, 11.882], [1.796, 2.432, 12.438], [7.583, 8.795, 6.058], [6.082, 9.27, 6.523], [6.108, 1.368, 10.643], [5.794, 9.426, 12.222], [9.105, 7.713, 9.57], [2.229, 6.995, 5.573], [10.102, 1.106, 11.232], [9.071, 9.065, 6.714], [2.196, 9.582, 5.288], [3.196, 3.164, 12.802], [1.453, 8.596, 7.613], [3.56, 4.339, 5.67], [7.669, 7.758, 10.284], [3.37, 10.364, 7.499], [10.321, 8.137, 10.542], [4.518, 7.212, 8.396], [3.714, 2.834, 6.357], [9.941, 2.509, 15.071], [8.622, 2.51, 12.823], [9.65, 3.378, 13.733], [8.947, 2.289, 11.262], [0.586, 3.42, 12.93], [0.755, 1.085, 10.071], [5.388, 2.148, 11.848], [3.457, 1.497, 5.427], [0.741, 10.218, 20.552], [4.245, 2.444, 20.76], [10.643, 6.81, 17.955], [8.902, 10.551, 14.969], [6.007, 9.041, 18.914], [7.744, 0.971, 22.141], [5.996, 3.821, 19.0], [7.74, 10.217, 20.554], [10.723, 7.17, 15.38], [5.602, 6.2, 17.882], [2.534, 3.683, 18.978], [5.992, 7.378, 22.572], [7.466, 4.943, 18.169], [4.243, 0.97, 22.14], [5.981, 2.168, 16.487], [7.824, 10.686, 18.476], [0.935, 5.14, 18.461], [2.492, 8.809, 21.037], [9.493, 3.562, 21.056], [9.491, 4.936, 22.526], [2.494, 2.121, 22.576], [9.454, 7.997, 16.916], [5.993, 8.808, 21.036], [0.764, 10.412, 18.464], [2.541, 2.42, 17.3], [4.552, 10.182, 15.052], [6.202, 8.001, 17.176], [4.258, 4.86, 18.447], [4.18, 10.308, 18.433], [7.742, 6.228, 22.151], [4.242, 6.228, 22.15], [7.798, 9.327, 16.988], [9.492, 7.377, 22.572], [5.991, 10.182, 22.504], [2.686, 9.337, 14.876], [2.49, 4.936, 22.525], [5.994, 3.56, 21.057], [7.126, 3.96, 16.545], [8.556, 8.147, 14.751], [2.418, 9.039, 18.805], [0.742, 6.227, 22.15], [0.869, 1.286, 16.766], [4.24, 4.968, 20.571], [0.743, 0.971, 22.14], [0.558, 9.363, 16.713], [6.468, 0.453, 15.444], [2.695, 6.047, 18.03], [0.741, 4.969, 20.57], [5.992, 4.936, 22.525], [7.743, 4.97, 20.57], [4.357, 8.925, 16.914], [0.743, 2.446, 20.761], [9.495, 10.181, 22.505], [2.491, 7.377, 22.57], [2.513, 1.085, 18.786], [4.243, 7.692, 20.755], [0.741, 7.691, 20.753], [9.493, 8.807, 21.037], [9.383, 4.087, 18.577], [9.684, 1.224, 18.696], [2.494, 3.56, 21.056], [9.493, 2.12, 22.578], [7.742, 7.691, 20.754], [7.744, 2.446, 20.762], [3.894, 0.918, 16.661], [7.904, 1.707, 17.124], [9.712, 2.58, 17.095], [5.995, 2.121, 22.579], [2.494, 10.183, 22.505], [4.26, 3.495, 16.942], [9.506, 9.136, 18.86], [4.238, 10.216, 20.552], [5.868, 1.036, 18.28], [6.985, 5.557, 13.705], [4.651, 1.745, 14.472], [2.181, 7.879, 16.554], [7.931, 6.733, 17.322], [10.744, 0.417, 14.845], [0.979, 3.816, 16.971], [2.261, 9.438, 12.92], [0.322, 9.218, 13.661], [5.619, 3.981, 13.776]]}, "run_times": ["melt and quench of 2 cells with the learned potential PET-MAD, 64 runs (154 atoms): 2,175 to 4,203 s each on 4 vCPUs (AMD EPYC, Intel Xeon).", "r²SCAN relaxation, 128 runs (154 atoms): 75 to 1,168 s each on 16 vCPUs (AMD EPYC, Intel Xeon).", "HSE06 single point, 4 runs (154 atoms): 345 to 671 s each on 16 vCPUs (AMD EPYC, Intel Xeon)."]}